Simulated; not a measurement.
{"material": "amorphous Ga₀.₉Ge₀.₁O₁.₅₅ on Si", "family": "amorphous insulators on silicon, germanium and other cubic channels", "design": {"channel": "Si", "host": "Ga", "guest": "Ge", "share": 0.1, "nitrogen": 0}, "what": "one cell of amorphous Ga₀.₉Ge₀.₁O₁.₅₅", "formula": "Ga44Ge5O76", "method": "Quenched from the melt with the learned potential PET-MAD, which also gave the vibrations, and relaxed with its cell in r²SCAN (our DFT code). The gap with vibrations is from one snapshot, so its difference from the gap at rest is noisy. A gap is at Γ. It passes over one filled level for every 20 anions, and up to as many empty ones that are spread over fewer than ten atoms. The optical permittivity is from r²SCAN in VASP.", "check_against_measurements": {"summary": "This method failed its check, against internal photoemission from one group on 12 channels and photoemission from seven groups on silicon. Between channels, a change in the insulator's conduction edge over the channel's valence edge was 0.68 eV off (root mean square), where 0.5 was allowed and predicting no change gives 0.70. A change of insulator was 0.69 eV off for electrons, against 0.64, and 0.87 for holes, against 0.92. Without silica, both were about twice as far off as predicting no change. Against internal photoemission, the conduction edges of insulators other than silica lay 0.5 eV too low on silicon, on average, and 0.5 eV too high on germanium. Barriers for holes were 0.7 eV too high on average, and Al₂O₃'s and HfO₂'s on silicon 0.9 to 2.3 eV too high. Nine of the alloy channels weren't compared, SiGe among them. The channel's gap, which the barrier for electrons subtracts, is unchecked, as are the density, the permittivity and the bonds.", "properties": {}}, "caveats": ["By our own rule, a cell is partly crystallised if its cations' strongest Bragg peak is over half a perfect crystal's. Glassy ones have 0.15 to 0.4 of it, and some lie between.", "The hybrid's gaps of these glasses can miss those of real films by about 2 eV either way. Silica's is 9.9 eV against a measured 8.9 (Afanas'ev and Stesmans, 2000)."], "quench_ps": 14.7, "partly_crystallised": false, "density_g_cm3": 4.91, "optical_permittivity_zz": 3.355, "gap_ev": {"r2scan": 2.522, "hse06": 3.685, "dielectric_dependent_pbe0": 4.915, "dielectric_dependent_pbe0_with_vibrations": 4.598}, "cations": {"Ga": {"anions_around": 4.568, "median_bond_angstrom": 1.9}, "Ge": {"anions_around": 4.2, "median_bond_angstrom": 1.785}}, "largest_force_left_ev_angstrom": 0.029, "structure_from_learned_potential": {"lattice_angstrom": [[11.653, 0.0, 0.0], [0.0, 11.653, 0.0], [0.0, 0.0, 11.653]], "sites_fractional": [["O", 0.9265, 0.7012, 0.8328], ["O", 0.2471, 0.0788, 0.4363], ["Ge", 0.533, 0.2561, 0.8714], ["O", 0.2402, 0.2465, 0.1497], ["Ga", 0.6939, 0.0092, 0.9229], ["O", 0.2395, 0.4339, 0.8205], ["O", 0.8048, 0.6269, 0.2659], ["Ga", 0.3894, 0.1528, 0.4374], ["Ga", 0.8812, 0.7887, 0.5576], ["O", 0.9208, 0.6198, 0.5819], ["O", 0.1287, 0.2745, 0.4135], ["O", 0.6755, 0.3025, 0.8377], ["Ga", 0.6511, 0.6252, 0.3266], ["Ga", 0.9535, 0.7016, 0.0124], ["O", 0.5498, 0.5093, 0.4213], ["Ga", 0.5442, 0.8218, 0.1045], ["O", 0.1619, 0.4987, 0.4815], ["Ge", 0.7853, 0.2332, 0.7563], ["O", 0.7848, 0.7081, 0.0134], ["Ga", 0.1599, 0.8894, 0.6374], ["O", 0.3704, 0.4429, 0.5959], ["O", 0.9838, 0.8626, 0.9704], ["O", 0.4344, 0.8767, 0.2084], ["Ga", 0.2139, 0.7665, 0.9108], ["O", 0.3506, 0.3096, 0.4041], ["O", 0.6012, 0.6549, 0.8568], ["Ga", 0.1966, 0.5848, 0.3444], ["O", 0.9826, 0.2969, 0.1728], ["O", 0.8695, 0.9924, 0.2422], ["O", 0.1528, 0.8391, 0.7923], ["O", 0.8137, 0.9494, 0.5529], ["Ga", 0.1201, 0.1511, 0.5166], ["Ga", 0.0256, 0.1334, 0.7424], ["O", 0.6429, 0.9447, 0.0704], ["O", 0.4052, 0.2469, 0.7858], ["O", 0.3217, 0.8472, 0.6297], ["Ga", 0.1518, 0.9732, 0.3737], ["Ga", 0.104, 0.2288, 0.0766], ["O", 0.9171, 0.5481, 0.0693], ["O", 0.5024, 0.4272, 0.839], ["Ga", 0.0328, 0.3399, 0.3171], ["O", 0.3232, 0.6555, 0.8715], ["Ga", 0.7302, 0.9473, 0.6845], ["O", 0.3391, 0.5086, 0.2865], ["O", 0.6354, 0.5178, 0.2054], ["O", 0.1525, 0.0474, 0.6533], ["Ga", 0.4331, 0.9654, 0.6518], ["O", 0.0243, 0.0397, 0.4253], ["Ga", 0.1589, 0.8082, 0.151], ["O", 0.4086, 0.1066, 0.5917], ["Ga", 0.4933, 0.1837, 0.152], ["O", 0.557, 0.0982, 0.8983], ["Ga", 0.931, 0.7172, 0.2941], ["Ga", 0.5702, 0.4154, 0.1034], ["O", 0.2212, 0.256, 0.6139], ["O", 0.9211, 0.2389, 0.8203], ["O", 0.3334, 0.6575, 0.4517], ["O", 0.0674, 0.0847, 0.0387], ["O", 0.3916, 0.0706, 0.0649], ["O", 0.1817, 0.8428, 0.4626], ["O", 0.0398, 0.6274, 0.3662], ["Ga", 0.2842, 0.1487, 0.7164], ["Ga", 0.3749, 0.4031, 0.7468], ["O", 0.6581, 0.9864, 0.3418], ["O", 0.2503, 0.8509, 0.0337], ["O", 0.241, 0.6979, 0.2317], ["Ga", 0.7389, 0.0211, 0.1711], ["Ga", 0.9183, 0.5665, 0.7339], ["O", 0.0918, 0.3703, 0.9851], ["O", 0.4133, 0.1046, 0.2759], ["O", 0.15, 0.2031, 0.8171], ["Ga", 0.0931, 0.3526, 0.82], ["Ge", 0.3477, 0.9948, 0.1913], ["O", 0.0102, 0.7579, 0.162], ["Ga", 0.4936, 0.3707, 0.3704], ["Ga", 0.6621, 0.1445, 0.36], ["Ga", 0.8711, 0.2651, 0.5159], ["O", 0.1188, 0.6454, 0.9709], ["O", 0.6802, 0.4711, 0.0061], ["O", 0.3539, 0.0135, 0.7893], ["O", 0.6483, 0.1604, 0.196], ["Ge", 0.328, 0.8025, 0.4835], ["O", 0.6317, 0.7355, 0.4475], ["O", 0.3125, 0.4922, 0.0684], ["Ga", 0.4285, 0.0012, 0.925], ["Ga", 0.9931, 0.846, 0.8019], ["O", 0.7412, 0.8841, 0.8378], ["Ga", 0.0032, 0.5281, 0.4868], ["Ga", 0.2433, 0.3664, 0.5071], ["O", 0.4737, 0.3406, 0.212], ["O", 0.5759, 0.901, 0.6523], ["O", 0.6103, 0.7583, 0.2372], ["Ga", 0.466, 0.7001, 0.9122], ["O", 0.4748, 0.6706, 0.0734], ["O", 0.7358, 0.0892, 0.7628], ["O", 0.4383, 0.8915, 0.4396], ["O", 0.5492, 0.2285, 0.4244], ["O", 0.516, 0.2834, 0.0205], ["O", 0.7581, 0.7605, 0.6647], ["O", 0.7733, 0.5527, 0.7885], ["O", 0.9273, 0.3948, 0.4294], ["Ga", 0.2321, 0.5333, 0.9395], ["Ga", 0.3594, 0.6161, 0.1637], ["Ga", 0.284, 0.3861, 0.1958], ["O", 0.9645, 0.0082, 0.8198], ["Ga", 0.8697, 0.9935, 0.4015], ["O", 0.1244, 0.4561, 0.2334], ["O", 0.0206, 0.4535, 0.7276], ["O", 0.4994, 0.6521, 0.6432], ["O", 0.8096, 0.1605, 0.4131], ["O", 0.9005, 0.8221, 0.4043], ["O", 0.2035, 0.9514, 0.2264], ["O", 0.4826, 0.8552, 0.947], ["Ga", 0.019, 0.4428, 0.1068], ["Ga", 0.7523, 0.7189, 0.8486], ["O", 0.0054, 0.8417, 0.6414], ["O", 0.9849, 0.1906, 0.5976], ["Ga", 0.4445, 0.5665, 0.5293], ["Ga", 0.6126, 0.7464, 0.6051], ["Ga", 0.5694, 0.8589, 0.3546], ["Ga", 0.7591, 0.5794, 0.1087], ["Ge", 0.9558, 0.013, 0.9755], ["Ga", 0.6456, 0.4932, 0.8517], ["O", 0.8181, 0.0624, 0.0122], ["O", 0.7689, 0.3037, 0.6261]]}, "structure_after_r2scan": {"lattice_angstrom": [[11.561, -0.106, 0.048], [-0.106, 11.506, 0.193], [0.048, 0.193, 11.819]], "sites_fractional": [["O", 0.9296, 0.6991, 0.8352], ["O", 0.2462, 0.075, 0.4343], ["Ge", 0.5294, 0.2577, 0.8721], ["O", 0.2357, 0.2426, 0.1557], ["Ga", 0.6877, 0.0059, 0.9214], ["O", 0.242, 0.4374, 0.8238], ["O", 0.7991, 0.6294, 0.2653], ["Ga", 0.391, 0.1478, 0.4358], ["Ga", 0.8824, 0.7915, 0.558], ["O", 0.9218, 0.6201, 0.5822], ["O", 0.128, 0.2745, 0.4101], ["O", 0.676, 0.3041, 0.8396], ["Ga", 0.6471, 0.6232, 0.3284], ["Ga", 0.9539, 0.7006, 0.0144], ["O", 0.5515, 0.5082, 0.4191], ["Ga", 0.5416, 0.8264, 0.1145], ["O", 0.1624, 0.5012, 0.4765], ["Ge", 0.7833, 0.2353, 0.7567], ["O", 0.785, 0.7092, 0.014], ["Ga", 0.164, 0.8857, 0.6353], ["O", 0.368, 0.4414, 0.5936], ["O", 0.9869, 0.8619, 0.9664], ["O", 0.418, 0.8699, 0.2022], ["Ga", 0.2152, 0.7672, 0.9124], ["O", 0.351, 0.3075, 0.4036], ["O", 0.6027, 0.6563, 0.8557], ["Ga", 0.1877, 0.5801, 0.333], ["O", 0.9791, 0.2932, 0.1753], ["O", 0.8724, 0.0015, 0.2397], ["O", 0.1563, 0.8347, 0.7898], ["O", 0.8184, 0.9519, 0.557], ["Ga", 0.1185, 0.1474, 0.5135], ["Ga", 0.0261, 0.1369, 0.737], ["O", 0.6452, 0.9475, 0.0751], ["O", 0.4026, 0.2468, 0.7842], ["O", 0.3258, 0.8447, 0.6259], ["Ga", 0.1472, 0.9702, 0.3733], ["Ga", 0.1003, 0.2263, 0.0827], ["O", 0.9134, 0.546, 0.0743], ["O", 0.5008, 0.4259, 0.8381], ["Ga", 0.0267, 0.3374, 0.3176], ["O", 0.3284, 0.6594, 0.8812], ["Ga", 0.7325, 0.9467, 0.6867], ["O", 0.3368, 0.5078, 0.2872], ["O", 0.6291, 0.5165, 0.2055], ["O", 0.1528, 0.0449, 0.6522], ["Ga", 0.436, 0.9641, 0.6567], ["O", 0.0211, 0.0371, 0.4255], ["Ga", 0.1563, 0.8125, 0.1469], ["O", 0.4087, 0.1053, 0.5909], ["Ga", 0.4936, 0.1825, 0.1495], ["O", 0.5526, 0.0995, 0.901], ["Ga", 0.9257, 0.7213, 0.294], ["Ga", 0.5619, 0.4196, 0.1006], ["O", 0.2185, 0.2527, 0.6085], ["O", 0.9211, 0.2398, 0.8165], ["O", 0.3478, 0.6629, 0.4471], ["O", 0.0671, 0.0853, 0.0323], ["O", 0.3877, 0.0731, 0.0647], ["O", 0.1847, 0.8395, 0.463], ["O", 0.0349, 0.6292, 0.3631], ["Ga", 0.2844, 0.1469, 0.7123], ["Ga", 0.3742, 0.4062, 0.7447], ["O", 0.6743, 0.9872, 0.3634], ["O", 0.2449, 0.861, 0.0272], ["O", 0.2361, 0.6954, 0.2226], ["Ga", 0.7507, 0.0332, 0.1572], ["Ga", 0.9212, 0.5683, 0.7342], ["O", 0.092, 0.3698, 0.9869], ["O", 0.414, 0.1013, 0.2738], ["O", 0.1502, 0.2035, 0.8127], ["Ga", 0.0944, 0.3533, 0.8232], ["Ge", 0.3427, 0.9954, 0.1914], ["O", 0.0056, 0.7618, 0.161], ["Ga", 0.4941, 0.3709, 0.3654], ["Ga", 0.6664, 0.1466, 0.3549], ["Ga", 0.8681, 0.2659, 0.5166], ["O", 0.1205, 0.6424, 0.9764], ["O", 0.6761, 0.4744, 0.0065], ["O", 0.3532, 0.0097, 0.7896], ["O", 0.65, 0.1598, 0.1938], ["Ge", 0.3338, 0.8063, 0.4806], ["O", 0.6381, 0.7295, 0.4583], ["O", 0.3192, 0.4902, 0.0714], ["Ga", 0.4194, 0.0013, 0.9284], ["Ga", 0.9967, 0.8457, 0.7992], ["O", 0.7405, 0.8833, 0.8402], ["Ga", 0.0029, 0.5301, 0.4877], ["Ga", 0.2435, 0.3668, 0.5032], ["O", 0.468, 0.3388, 0.2103], ["O", 0.5771, 0.8958, 0.6547], ["O", 0.6026, 0.7629, 0.2503], ["Ga", 0.4731, 0.705, 0.9195], ["O", 0.4816, 0.6724, 0.0784], ["O", 0.73, 0.0895, 0.7622], ["O", 0.4445, 0.9006, 0.4354], ["O", 0.5505, 0.2263, 0.4165], ["O", 0.5127, 0.2846, 0.0196], ["O", 0.7622, 0.7601, 0.6709], ["O", 0.7764, 0.5502, 0.7911], ["O", 0.9268, 0.3973, 0.4295], ["Ga", 0.2359, 0.5307, 0.9444], ["Ga", 0.3606, 0.6173, 0.165], ["Ga", 0.2878, 0.3812, 0.1993], ["O", 0.9637, 0.0078, 0.8148], ["Ga", 0.8617, 0.9956, 0.3989], ["O", 0.1213, 0.4558, 0.2315], ["O", 0.0251, 0.4564, 0.7292], ["O", 0.5066, 0.6336, 0.6487], ["O", 0.8134, 0.1688, 0.4079], ["O", 0.8942, 0.8233, 0.4037], ["O", 0.196, 0.9528, 0.2259], ["O", 0.4881, 0.8607, 0.9501], ["Ga", 0.0182, 0.4414, 0.1059], ["Ga", 0.7564, 0.7175, 0.851], ["O", 0.0086, 0.8381, 0.6409], ["O", 0.9823, 0.188, 0.5939], ["Ga", 0.4485, 0.5663, 0.5274], ["Ga", 0.6161, 0.7389, 0.615], ["Ga", 0.584, 0.8581, 0.3721], ["Ga", 0.7554, 0.579, 0.1113], ["Ge", 0.9573, 0.0125, 0.9673], ["Ga", 0.6454, 0.4924, 0.8525], ["O", 0.8191, 0.0638, 0.0032], ["O", 0.7676, 0.3056, 0.6258]]}, "run_times": ["r²SCAN and HSE06 on the channel's crystal in our DFT code (8 atoms): 26 s on 16 vCPUs (Intel Xeon).", "melt, quench and vibrations of the glass with PET-MAD, 6 runs (125 atoms): 2,273 to 2,785 s each on 4 vCPUs (AMD EPYC).", "r²SCAN relaxation of the glass in our DFT code, 6 runs (125 atoms): 166 to 715 s each on 16 vCPUs (AMD EPYC, Intel Xeon).", "levels of the glass in our DFT code, once with HSE06 and twice with dielectric-dependent PBE0, 6 runs (125 atoms): 466 to 1,133 s each on 16 vCPUs (AMD EPYC, Intel Xeon).", "melt and quench of the insulator on the channel with PET-MAD, 10 runs (239 atoms): 616 to 1,531 s each on 16 vCPUs (AMD EPYC, Intel Xeon).", "r²SCAN relaxation of the stack in our DFT code, 10 runs (239 atoms): 139 to 289 s each on 16 vCPUs (AMD EPYC, Intel Xeon)."]}